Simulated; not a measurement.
{"material": "amorphous Sn₆₆Si₂₀Mg₁₄ oxide", "nominal_atomic_percent": {"Mg": 4.9, "O": 65.03, "Si": 6.99, "Sn": 23.08}, "how_its_cells_were_made": "The learned potential PET-MAD-S 1.6 cooled 6 melts of about 100 atoms (starting temperature 3200 to 3600 K) at 69 to 80 K/ps, with its pressure corrected to DFT's, to 45% of their starting temperature, and then to 300 K in a few ps. VASP, in r²SCAN+rVV10 without spin, then relaxed each glass's atoms and volume at 0 K. Springs kept the hot anions from pairing. So fast a quench leaves more disorder than a real glass has, and the composition may really crystallise or unmix.", "cells": 6, "density": {"method": "The volume that VASP's r²SCAN+rVV10 gave after the learned potential's quench.", "known_error": "It was 4% from the measured density (root mean square) in 45 oxide glasses and dense films.", "g_per_cm3": 5.34}, "thermal_conductivity": {"method": "Calculated by the harmonic theory of Allen and Feldman, in r²SCAN+rVV10 without spin, by our plane-wave PAW DFT code. That relaxed each cell's atoms again at its volume, to 0.003 eV/Å, and found its force constants by perturbation theory, at 500 eV and Γ. They were interpolated to 4×4×4 wavevectors, with the long-ranged forces of the Born charges. A mode's diffusivity sums its couplings to the others by the heat flux, and we gave that sum's delta function a Gaussian's standard deviation of 1.2 meV, which is four spacings of the lower half of the modes. The modes have Bose–Einstein statistics, and the structure is frozen at every temperature. Anharmonicity, the long free paths of sound waves, any electrons' heat and a film's interfaces are left out.", "known_error": "It usually reads low, and it failed its check on films. For about 55 bulk oxide glasses at room temperature, it gave a median 0.8 of the measured value, and 0.65 to 1.1 for eight in ten. About a quarter of those were measured as diffusivities, which we multiplied by our own heat capacities. For 19 oxide and nitride films the median was 0.8 too, but that range was 0.5 to 1.6, and it predicted the changes between one laboratory's films no better than assuming none. In–Zn and In–Ga–Zn oxides read 0.45 to 0.75, and no oxide of Hf or Zr could be checked. Other temperatures are nearly unchecked, and the cold values can be much lower still, as Si₃N₄'s was at 100 K.", "numerical_tests": "In tests on three to fourteen oxide cells each, other k-points, a higher cutoff or HSE06 moved the value at 300 K by under 2%. Twice the atoms moved Al₂O₃'s by 2%, and SiO₂'s by −1 ± 8%. VASP's force constants, with our own sum, agreed within 3% in two cells.", "at_300_k_w_per_m_k": 0.722, "its_standard_error_over_the_cells": 0.01, "by_cell_at_300_k_w_per_m_k": {"1": 0.684, "2": 0.724, "3": 0.742, "4": 0.71, "5": 0.753, "6": 0.72}, "thermal_diffusivity_at_300_k_mm2_per_s": 0.31, "by_temperature_w_per_m_k": {"100 K": 0.391, "150 K": 0.525, "200 K": 0.615, "250 K": 0.678, "300 K": 0.722, "400 K": 0.777, "500 K": 0.808, "600 K": 0.826}}, "minimum_thermal_conductivity": {"method": "Cahill and Pohl's formula, for comparison, with the speeds of sound from Voigt's averages of VASP's r²SCAN+rVV10 elastic constants. For those a learned potential proposed how the ions follow a strain.", "known_error": "For about 75 oxides and nitrides, the value at 300 K was a median 1.0 times the measured one, and 0.7 to 1.6 for eight in ten. Such cells' Young's moduli average about a fifth under the measured ones, so the speeds are probably a tenth low.", "longitudinal_and_transverse_speeds_km_per_s": [5.37, 2.87], "at_300_k_w_per_m_k": 1.0, "at_high_temperature_w_per_m_k": 1.1}, "thermodynamics": {"method": "Our harmonic sums over the same r²SCAN+rVV10 modes of our DFT code, at constant volume.", "known_error": "They weren't checked against measurements. They leave out anharmonicity, expansion, the glass transition and the configurational entropy.", "heat_capacity_j_per_g_k": {"100 K": 0.173, "150 K": 0.264, "200 K": 0.337, "250 K": 0.393, "300 K": 0.436, "400 K": 0.494, "500 K": 0.528, "600 K": 0.55}, "vibrational_entropy_at_300_k_j_per_k_and_mole_of_atoms": 18.1, "zero_point_energy_mev_per_atom": 76.6}, "vibrations": {"method": "Our sums over the same harmonic r²SCAN+rVV10 modes and Allen–Feldman diffusivities of our DFT code, with the cells pooled. A participation ratio is 1 where all atoms share a mode's energy equally.", "known_error": "They weren't checked against measurements. In four cells of various glasses, VASP's wavenumbers agreed within about 5 cm⁻¹ (root mean square). So small a cell describes the lowest band poorly, and overstates a localised mode's participation ratio.", "columns": ["per cent of the modes", "their mean diffusivity in mm²/s", "per cent of the conductivity at 300 K", "their mean participation ratio at Γ", "per cent of the infrared intensity at Γ, by the Born charges of every cell"], "by_wavenumber_per_cm": {"0 to 100": [7.3, 0.647, 21.1, 0.25, 0.8], "100 to 200": [17.4, 0.411, 30.9, 0.34, 4.4], "200 to 300": [16.5, 0.307, 20.4, 0.39, 10.4], "300 to 400": [12.9, 0.217, 10.1, 0.33, 11.9], "400 to 500": [11.8, 0.191, 6.9, 0.27, 15.1], "500 to 600": [11.3, 0.196, 5.8, 0.25, 16.0], "600 to 700": [8.1, 0.183, 3.2, 0.17, 12.4], "700 to 800": [5.5, 0.103, 1.0, 0.1, 5.8], "800 to 900": [3.3, 0.054, 0.2, 0.06, 6.3], "900 to 1000": [3.2, 0.078, 0.3, 0.06, 8.2], "1000 to 1100": [2.1, 0.08, 0.1, 0.05, 6.6], "1100 to 1200": [0.5, 0.047, 0.0, 0.03, 2.0]}}, "dielectric_response": {"method": "Perturbation theory in r²SCAN+rVV10 by our DFT code, on a shifted 2×2×2 mesh, with the ions' part from the harmonic modes at Γ. One soft mode can dominate that part in a cell, so these are medians over every cell.", "known_error": "These weren't themselves checked against measurements. In 356 oxide cells both constants were a median 2% above those of a method in VASP, whose static constant erred by about 25% against measured oxides. That one was 1.6 to 1.8 times too high for five of nine films with much La or Zr, and only 0.4 to 0.6 of the four highest measured constants, those of Nb₂O₅, SrTa₂O₆, LaLuO₃ and a bismuth borate.", "electronic_dielectric_constant": 3.61, "static_dielectric_constant": 11.2, "mean_born_charges_e": {"Mg": 2.16, "O": -1.94, "Si": 3.37, "Sn": 3.98}}, "run_times": ["r²SCAN+rVV10 relaxation, perturbation theory with a field and Allen–Feldman sums in our DFT code, 6 runs (98 to 100 atoms): 521 to 634 s each on 16 vCPUs (AMD EPYC)."]}